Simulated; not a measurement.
{"formula": "Mg4CdS5", "space_group": "I-4m2", "property": "point defect", "of": {"defect": "Li on Cd's site"}, "method": {"name": "HSE06 supercell at one k-point, with the atoms held where r²SCAN left them after a search in PBEsol, and corrected for its size", "program": "VASP 6.6.1, with our DFT code for the band gap and the permittivities, and pydefect 0.10.1 for the correction", "known_error": "Only two deep acceptors' levels were checked, which were 0.06 and 0.13 eV deeper than measured; it binds localised holes less deeply than our study in r²SCAN, by up to 2 eV in the widest gaps."}, "notes": ["Charges from +3 to −1 were calculated, in a supercell of 90 atoms whose images lie 12.1 Å apart. There, at one mean-value k-point, away from Γ, VASP relaxed 17 defect structures with PBEsol, and then, with r²SCAN, the best at each charge that the defect held. A relaxation stops, often at its first step in the second functional, once it is predicted to gain under 4 meV more in the first or 8 meV in the second, and that gain is counted. One that runs out of steps may have up to 50 meV left. The size correction (after Kumagai and Oba) uses a static permittivity of 6.7 to 6.8 by axis.", "This Li has no valence electron left to give once the defect's charge is −1, so at +1 the further holes are on the host's atoms. Only the nearest neighbours are listed, so longer bonds may be left out.", "The remaining notes are on the crystal's structure and ground state.", "The gap in r²SCAN is typically 20 to 30% too narrow, by our tests."], "caution": "Some of these results are doubtful; see the notes after them.", "structure": {"cell": {"a": 4.037, "c": 28.479}, "sites": [["Mg", "4e", 0, 0, 0.2009], ["Mg", "4e", 0, 0, 0.3974], ["Cd", "2a", 0, 0, 0], ["S", "2c", 0, 0.5, 0.25], ["S", "4f", 0, 0.5, 0.054], ["S", "4f", 0, 0.5, 0.6518]], "relaxed_in": "r²SCAN", "starting_structure": "a calculated one, made by putting other elements into a structure from the Materials Project or the Crystallography Open Database and relaxing it with the learned potential PET-OMat"}, "values": {"host_band_gap_eV": 3.74, "stable_charges": null, "transition_levels": [{"charges": "+1/-1", "above_valence_band_eV": null, "below_conduction_band_eV": null}]}, "ground_state": {"method": "r²SCAN", "program": "our DFT code", "energy_above_hull_meV_per_atom": 27, "magnetic_order": "none"}, "notes_on_the_results": {"notes": ["VASP then ran HSE06 on three of the defect's structures and on the perfect cell, with the atoms held. Those are the states that were stable in r²SCAN or might become so, and the hybrid hasn't tested any other charge. The valence-band top is the perfect cell's highest level, moved by r²SCAN's step from its k-point to the true top, and the gap of 3.7 eV is HSE06's by our DFT code.", "As the Fermi level rises through the gap, the defect's charge seems to go from +1 to −1. (+1/−1) isn't settled: at a charge of 0, the study in r²SCAN, with self-interaction taken out, traps its hole, and the hybrid binds it less than that study does, and by under 0.6 eV if at all, on a structure from that study. Whatever that state's energy, the charges +1 and −1 cross 0.80 eV above the valence-band top and 2.94 eV below the conduction-band bottom, so the acceptor level is at least that deep. The charge of +1 may not be stable at all, since the state at a charge of 0 may lie lower.", "Counting from the valence-band top, the study from r²SCAN's energies, in the same gap, has (+1/0) unsettled at 0.30 eV; (0/−1) at 1.03 eV. That study's energy at a charge of 0 isn't plain r²SCAN's, whose self-interaction tends to spread a carrier. The trapped hole's energy is taken from its orbital, as calculated in the same structure without that carrier.", "At a charge of −1, it has 4 S at 2.46 Å, where Cd had 4 S at 2.54 Å. At a charge of +1, it has 4 S at 2.31 to 2.47 Å, where Cd had 4 S at 2.54 Å, and lies 0.4 Å off the site, and 2 S atoms have moved 1.0 Å off their sites, and two S have formed a bond of 2.13 Å.", "With self-interaction taken out, the study in r²SCAN traps a hole 1.03 eV from the valence-band top, at a charge of 0. Methods can differ by half an eV or more on such a carrier, even on one structure.", "These further numbers aren't settled. A state at a charge of 0 isn't counted, since a carrier is bound less than in r²SCAN with its self-interaction taken out. If it is counted, then by HSE06's own states, at +1, 0 and −1, the metastable (0/−1) lies 0.51 eV above the valence-band top.", "HSE06 often makes so wide a gap too narrow, by a few tenths of an eV or, in the widest, by over 2 eV, so levels may lie further from one edge or both than is given, and one just inside the true gap may be missed.", "The remaining notes are on the crystal's structure and ground state.", "Another structure of this formula, one from Alexandria in space group P3m1, lies 6 meV per atom below the crystal."]}, "run_times": {"this_property": ["Our DFT code, r²SCAN single point (10 atoms, 49 k-points): 7 s on 4 vCPUs (AMD EPYC).", "Our DFT code, HSE06 single point (10 atoms, 25 k-points): 17 s on 16 vCPUs (AMD EPYC).", "Our DFT code, r²SCAN single point with band energies (10 atoms, 81 k-points, bands at 4 k-points): 8 s on 4 vCPUs (AMD EPYC).", "Our DFT code, r²SCAN DFPT Γ-point phonons, permittivity and Born charges with their ground state (10 atoms, 49 k-points, further k-points of its own for the field's response): 24 s on 16 vCPUs (AMD EPYC).", "pydefect, finite-size charge corrections, 27 runs: 2 to 4 s each on 4 vCPUs (AMD EPYC), summing to 73 s.", "Its runs, timed or not, include those on the perfect crystal, and the semilocal search for the defect's structures."]}}